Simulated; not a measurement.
{"formula": "MnAl2", "space_group": "Cmmm", "property": "magnetic moments under pressure", "method": {"name": "r²SCAN, from cells of slightly less and more volume with the shape and atoms relaxed, at 0 K", "program": "dft", "known_error": "In our tests of r²SCAN on three strongly magnetic metals, the net moment's fall with pressure was within 12% of the measured one in two of them, but three times too small in YFe₂, and in 29 crystals whose d ln m/d ln V was 1 or more, another meta-GGA found no magnetic order in half, and typically differed by a factor of two in the rest."}, "notes": ["r²SCAN can give V, Cr or Mn moments that are too large, or that the real metal lacks, and may then make it far too soft. In one test, on ten metals in which a third or more of the atoms were of those elements and had at least 1 μB, three bulk moduli were 24 to 43% below the measured ones, and the rest within 18%.", "The remaining notes are on the crystal's structure and ground state.", "r²SCAN can give a metal moments that are too large, or that the real one lacks, and can choose the wrong order.", "r²SCAN's large moments on Mn made several metals' volumes over 5% too large in our tests."], "values": {"log_moment_slope_with_log_volume": 1.2, "hydrostatic_bulk_modulus_GPa": 94.0}, "structure": {"cell": {"a": 3.89, "b": 11.697, "c": 3.777}, "sites": [["Mn", "4i", 0, 0.3425, 0], ["Al", "2a", 0, 0, 0], ["Al", "2c", 0.5, 0, 0.5], ["Al", "4j", 0, 0.1732, 0.5]], "relaxed_in": "r²SCAN", "starting_structure": "a calculated one from the Alexandria database"}, "ground_state": {"method": "r²SCAN", "program": "dft", "energy_above_hull_meV_per_atom": 11, "magnetic_order": "antiferromagnetic"}, "notes_on_the_results": {"notes": ["With 2% less and more volume (steps of 0.02 in ln V), and the shape and atoms relaxed, in the same magnetic order, the pressure changes by +1.98 and −1.78 GPa, which is a bulk modulus of 94.0 GPa. Each 1% of volume changes a by 0.27%, b by 0.33% and c by 0.40%.", "The integral of the spin density's size, which is 1.22 μB per atom, changes by −2.41% when squeezed and by +2.38% when stretched, so d ln m/d ln V is 1.20."]}, "run_times": {"this_property": ["r²SCAN relaxation in a fixed cell, 6 runs (12 atoms, 486 k-points, spin-polarised): from 8 s (1 step) to 29 s (3 steps) on 16 vCPUs, summing to 87 s."]}}